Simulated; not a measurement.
{"material": "amorphous La₅₀Hf₃₆Bi₁₄ oxide", "nominal_atomic_percent": {"Bi": 5.22, "Hf": 13.43, "La": 18.66, "O": 62.69}, "how_its_cells_were_made": "The learned potential PET-MAD-S 1.6 cooled 6 melts of about 100 atoms (starting temperature 4300 to 4500 K) at 95 to 99 K/ps, with its pressure corrected to DFT's, to 45% of their starting temperature, and then to 300 K in a few ps. VASP, in r²SCAN+rVV10 without spin, then relaxed each glass's atoms and volume at 0 K. Springs kept the hot anions from pairing. So fast a quench leaves more disorder than a real glass has, and the composition may really crystallise or unmix.", "cells": 6, "density": {"method": "The volume that VASP's r²SCAN+rVV10 gave after the learned potential's quench.", "known_error": "It was 4% from the measured density (root mean square) in 45 oxide glasses and dense films.", "g_per_cm3": 7.57}, "thermal_conductivity": {"method": "Calculated by the harmonic theory of Allen and Feldman, in r²SCAN+rVV10 without spin, by our plane-wave PAW DFT code. That relaxed each cell's atoms again at its volume, to 0.003 eV/Å, and found its force constants by perturbation theory, at 500 eV and Γ. They were interpolated to 4×4×4 wavevectors, with the long-ranged forces of the Born charges. A mode's diffusivity sums its couplings to the others by the heat flux, and we gave that sum's delta function a Gaussian's standard deviation of 0.86 to 0.91 meV, which is four spacings of the lower half of the modes. The modes have Bose–Einstein statistics, and the structure is frozen at every temperature. Anharmonicity, the long free paths of sound waves, any electrons' heat and a film's interfaces are left out.", "known_error": "It usually reads low, and it failed its check on films. For about 55 bulk oxide glasses at room temperature, it gave a median 0.8 of the measured value, and 0.65 to 1.1 for eight in ten. About a quarter of those were measured as diffusivities, which we multiplied by our own heat capacities. For 19 oxide and nitride films the median was 0.8 too, but that range was 0.5 to 1.6, and it predicted the changes between one laboratory's films no better than assuming none. In–Zn and In–Ga–Zn oxides read 0.45 to 0.75, and no oxide of Hf or Zr could be checked. Other temperatures are nearly unchecked, and the cold values can be much lower still, as Si₃N₄'s was at 100 K.", "numerical_tests": "In tests on three to fourteen oxide cells each, other k-points, a higher cutoff or HSE06 moved the value at 300 K by under 2%. Twice the atoms moved Al₂O₃'s by 2%, and SiO₂'s by −1 ± 8%. VASP's force constants, with our own sum, agreed within 3% in two cells.", "cautions": ["Some of these results are doubtful; see the notes after them."], "at_300_k_w_per_m_k": 0.687, "its_standard_error_over_the_cells": 0.008, "by_cell_at_300_k_w_per_m_k": {"1": 0.709, "2": 0.7, "3": 0.698, "4": 0.659, "5": 0.669, "6": 0.686}, "thermal_diffusivity_at_300_k_mm2_per_s": 0.314, "by_temperature_w_per_m_k": {"100 K": 0.381, "150 K": 0.504, "200 K": 0.59, "250 K": 0.648, "300 K": 0.687, "400 K": 0.733, "500 K": 0.758, "600 K": 0.773}, "notes_on_the_results": {"cautions": ["In cell 2, the Bragg reflections are near or over our limit for a glass, so there may be some crystalline order."]}}, "minimum_thermal_conductivity": {"method": "Cahill and Pohl's formula, for comparison, with the speeds of sound from Voigt's averages of VASP's r²SCAN+rVV10 elastic constants. For those a learned potential proposed how the ions follow a strain.", "known_error": "For about 75 oxides and nitrides, the value at 300 K was a median 1.0 times the measured one, and 0.7 to 1.6 for eight in ten. Such cells' Young's moduli average about a fifth under the measured ones, so the speeds are probably a tenth low.", "longitudinal_and_transverse_speeds_km_per_s": [4.09, 2.1], "at_300_k_w_per_m_k": 0.69, "at_high_temperature_w_per_m_k": 0.74}, "thermodynamics": {"method": "Our harmonic sums over the same r²SCAN+rVV10 modes of our DFT code, at constant volume.", "known_error": "They weren't checked against measurements. They leave out anharmonicity, expansion, the glass transition and the configurational entropy.", "heat_capacity_j_per_g_k": {"100 K": 0.143, "150 K": 0.2, "200 K": 0.241, "250 K": 0.27, "300 K": 0.289, "400 K": 0.313, "500 K": 0.326, "600 K": 0.333}, "vibrational_entropy_at_300_k_j_per_k_and_mole_of_atoms": 24.9, "zero_point_energy_mev_per_atom": 55.1}, "vibrations": {"method": "Our sums over the same harmonic r²SCAN+rVV10 modes and Allen–Feldman diffusivities of our DFT code, with the cells pooled. A participation ratio is 1 where all atoms share a mode's energy equally.", "known_error": "They weren't checked against measurements. In four cells of various glasses, VASP's wavenumbers agreed within about 5 cm⁻¹ (root mean square). So small a cell describes the lowest band poorly, and overstates a localised mode's participation ratio.", "columns": ["per cent of the modes", "their mean diffusivity in mm²/s", "per cent of the conductivity at 300 K", "their mean participation ratio at Γ", "per cent of the infrared intensity at Γ, by the Born charges of every cell"], "by_wavenumber_per_cm": {"0 to 50": [3.6, 0.604, 8.4, 0.22, 0.3], "50 to 100": [12.3, 0.401, 18.9, 0.26, 1.8], "100 to 150": [12.3, 0.347, 16.1, 0.3, 3.4], "150 to 200": [10.3, 0.27, 10.2, 0.35, 6.7], "200 to 250": [8.8, 0.23, 7.2, 0.36, 10.5], "250 to 300": [8.2, 0.265, 7.3, 0.32, 20.7], "300 to 350": [7.8, 0.305, 7.6, 0.31, 18.7], "350 to 400": [7.3, 0.297, 6.5, 0.3, 11.8], "400 to 450": [6.5, 0.286, 5.2, 0.29, 7.8], "450 to 500": [6.0, 0.287, 4.4, 0.27, 6.7], "500 to 550": [5.5, 0.288, 3.7, 0.27, 4.4], "550 to 600": [4.3, 0.282, 2.6, 0.25, 3.7], "600 to 650": [2.6, 0.258, 1.3, 0.19, 1.6], "650 to 700": [2.4, 0.112, 0.5, 0.15, 1.0], "700 to 750": [1.6, 0.045, 0.1, 0.09, 0.7], "750 to 800": [0.4, 0.018, 0.0, 0.04, 0.2], "800 to 850": [0.1, 0.012, 0.0, 0.04, 0.1]}}, "dielectric_response": {"method": "Perturbation theory in r²SCAN+rVV10 by our DFT code, on a shifted 2×2×2 mesh, with the ions' part from the harmonic modes at Γ. One soft mode can dominate that part in a cell, so these are medians over every cell.", "known_error": "These weren't themselves checked against measurements. In 356 oxide cells both constants were a median 2% above those of a method in VASP, whose static constant erred by about 25% against measured oxides. That one was 1.6 to 1.8 times too high for five of nine films with much La or Zr, and only 0.4 to 0.6 of the four highest measured constants, those of Nb₂O₅, SrTa₂O₆, LaLuO₃ and a bismuth borate.", "electronic_dielectric_constant": 4.39, "static_dielectric_constant": 24.8, "mean_born_charges_e": {"Bi": 3.84, "Hf": 4.8, "La": 4.19, "O": -2.6}}, "run_times": ["r²SCAN+rVV10 relaxation, perturbation theory with a field and Allen–Feldman sums in our DFT code, 6 runs (99 to 102 atoms): 874 to 1,562 s each on 16 vCPUs (AMD EPYC)."]}